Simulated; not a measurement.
{"material": "amorphous SiO₂/largely crystalline HfO₂ with an oxide layer of 75% Ti and 25% Li", "family": "dipole layers between amorphous silica and largely crystalline hafnia", "design": {"dopant": "Li", "codopant": "Ti", "share": 75}, "added_cations_1e14_per_cm2": {"Li": 1.81, "Ti": 5.44}, "method": "Learned potentials made this structure. NEP89 quenched the two films, and PET-MAD relaxed them, and then, with every mass set to 25 u, melted the middle of the stack at 5000 K, held it at 3200 K for 4.5 ps, cooled it to 1400 K in 9 ps and then to 100 K, and relaxed it. r²SCAN at 500 eV (PAW, Γ point, dipole correction) then relaxed it for up to 12 steps, towards 0.12 eV/Å. Atoms tagged 0 stayed where the potentials put them, and those tagged 2 moved as one body. The undoped stacks' and crystalline oxides' values were calculated beforehand in the DFT code, with the same PAW files. A threshold shift is the vacuum step of a blank, which is the same stack with a layer of HfO₂, less this stack's.", "check_against_measurements": "This method missed its check: for six elements, differences between mean shifts were 0.32 V off, where 0.25 was allowed and predicting no change gives 0.44. That supports a large change's direction, and not its size. The other quantities are unchecked. No measured shift was compared for Li. Measured with Ti alone, in other stacks: about +0.25 V for 1 nm of its oxide (Maeng et al., Applied Physics Letters 96, 082905, 2010).", "limits": "There is no silicon channel, gate metal or fixed charge, and the layer was put at the interface by hand. The potentials have no explicit long-range electrostatics. PET-MAD's energies favour large dipoles more than r²SCAN's do, so it probably exaggerates differences between layers. The slab's free faces can set its gap. The melt's height is fixed by an assumed volume for each oxide, which the added thickness mostly repeats.", "note": "This is one small glass. Its step scatters from glass to glass by 0.6 to 1.2 V, depending on the layer, so only the mean of many is a prediction. A state's shares are as the DFT code divides it among the atoms, and another division would give other shares.", "zero_of_the_shifts": "The blank only adds HfO₂ to HfO₂, which should shift nothing, yet its vacuum step lies 0.26 ± 0.05 V from that of the stack with no layer, for an unknown cause. So the zero of these shifts is unsure by about that much, and those from the blank were mostly more negative than the measured ones.", "threshold_shift_of_all_cells_V": {"mean": -0.454, "standard_error": 0.077, "cells": 128, "mean_from_the_stack_with_no_layer": -0.189}, "r2SCAN": {"vacuum_step_hafnia_less_silica_eV": -0.003, "slab_gap_eV": 2.154, "highest_filled_state_shares": {"Si": 0.0, "O": 0.95, "Hf": 0.05, "Ti": 0.0, "Li": 0.0}, "lowest_empty_state_shares": {"Si": 0.01, "O": 0.23, "Hf": 0.01, "Ti": 0.75, "Li": 0.0}, "threshold_shift_V": -1.781, "largest_force_left_eV_per_angstrom": 0.418, "dopants": {"Li": {"effective_coordination_number": 2.44, "oxygen_bond_angstrom": 1.889, "share_of_its_oxygens_on_Si": 0.2, "share_of_its_oxygens_on_Hf": 1.0}, "Ti": {"effective_coordination_number": 4.24, "oxygen_bond_angstrom": 1.865, "share_of_its_oxygens_on_Si": 0.32, "share_of_its_oxygens_on_Hf": 0.55}}, "Si_O_Si_bridges": 42, "oxygens_on_one_Si": 12, "O_O_bonds": 0}, "structure_from_the_learned_potentials": {"cell_angstrom": [10.5, 10.5, 29.0], "elements": "Si Si Si O O Si O Si O O O O O Si O Si O Si O O O Si O O Si O O O O O Si Si Si O Si Si O Si O O O O Si O Si O O O O O Si Si O O O Si Si O O O Si O O Si O O O O O O O O O O Hf O Hf Hf Hf O O Hf O O O O O O Hf Hf O Hf Hf O O Hf Hf O O Hf Hf Hf O O O Hf O Hf O Hf Hf O O O O O Hf O O Hf O O O O O O O O O O Hf O O O O O Hf O O Hf O O O Hf O Ti O Ti Ti O O Ti O O O O Ti Li Li O O O O Ti O", "tags": "011111111000010101011101111100100011001111100111110000000001000010010111211122221121122112212122121221212111221211121122111121211211222121222221111111111111111111111", "positions_angstrom": [[6.223, 4.49, 6.697], [5.456, 4.656, 9.5], [9.403, 1.628, 10.766], [3.794, 1.982, 12.488], [10.38, 6.498, 11.944], [2.537, 5.149, 9.986], [3.913, 5.071, 9.076], [1.413, 7.081, 11.874], [2.331, 6.626, 10.598], [4.187, 0.811, 6.047], [7.568, 8.087, 6.148], [6.368, 3.982, 8.225], [7.666, 4.291, 5.949], [10.338, 5.858, 15.84], [9.73, 7.758, 7.63], [4.747, 8.506, 13.695], [4.166, 2.169, 8.241], [7.699, 9.355, 13.684], [9.373, 4.705, 7.884], [9.435, 1.959, 12.351], [4.82, 0.766, 10.586], [3.795, 0.488, 11.805], [4.89, 8.663, 6.502], [1.131, 8.681, 11.662], [8.85, 6.981, 11.929], [6.044, 6.032, 10.326], [8.354, 7.096, 10.387], [7.085, 6.49, 17.406], [3.679, 10.112, 8.34], [10.27, 10.38, 7.357], [7.247, 10.28, 9.619], [9.988, 9.17, 8.371], [6.169, 7.696, 6.957], [6.127, 0.39, 8.522], [6.83, 7.52, 10.053], [4.067, 3.46, 11.87], [9.416, 6.224, 5.6], [9.2, 7.764, 6.095], [9.68, 3.084, 10.078], [5.308, 3.615, 10.776], [4.216, 9.807, 12.828], [10.477, 0.436, 10.497], [1.163, 9.814, 10.492], [8.571, 9.499, 9.048], [10.389, 3.931, 8.896], [1.348, 8.998, 16.565], [7.916, 1.075, 10.37], [6.499, 1.154, 18.147], [2.196, 6.518, 13.136], [6.274, 8.755, 14.323], [9.216, 4.729, 6.254], [3.746, 9.859, 6.72], [6.428, 7.874, 8.581], [5.076, 3.48, 6.092], [2.205, 9.547, 6.18], [0.645, 10.102, 6.024], [0.906, 2.618, 6.354], [0.977, 9.071, 8.991], [0.717, 1.18, 5.552], [2.728, 4.0, 11.139], [3.995, 2.358, 6.621], [5.842, 6.102, 6.659], [2.51, 2.918, 6.229], [4.596, 0.791, 9.003], [8.768, 1.705, 15.146], [0.59, 2.769, 7.974], [10.373, 3.712, 5.678], [2.459, 0.179, 10.941], [10.183, 8.895, 5.329], [7.288, 3.557, 13.552], [6.606, 9.073, 10.628], [5.116, 7.255, 12.664], [9.716, 4.722, 21.849], [9.863, 3.485, 17.895], [7.956, 4.843, 18.216], [2.512, 6.21, 18.199], [0.967, 0.587, 22.142], [6.216, 8.496, 23.239], [2.712, 3.249, 23.241], [6.216, 9.969, 21.85], [2.672, 3.538, 17.786], [9.708, 2.162, 19.606], [6.216, 1.997, 21.656], [8.036, 3.382, 19.698], [4.239, 1.329, 16.205], [4.464, 1.952, 23.614], [0.966, 1.957, 23.614], [4.484, 0.845, 19.792], [6.189, 2.466, 19.609], [9.716, 3.251, 23.241], [2.717, 9.972, 21.856], [9.58, 7.565, 19.571], [6.213, 3.248, 23.241], [2.566, 0.855, 17.982], [0.966, 7.205, 23.615], [9.719, 8.5, 23.243], [3.092, 5.433, 14.595], [2.716, 2.0, 21.656], [7.282, 0.306, 13.115], [4.466, 0.585, 22.141], [4.464, 5.834, 22.134], [4.716, 0.148, 17.801], [6.219, 7.246, 21.652], [7.932, 4.048, 16.229], [7.962, 1.953, 23.612], [0.839, 10.168, 18.138], [6.508, 9.397, 17.382], [2.682, 2.153, 19.594], [7.967, 7.202, 23.608], [0.965, 5.839, 22.138], [2.858, 7.658, 16.756], [0.962, 4.399, 23.668], [1.013, 3.349, 19.824], [9.566, 0.747, 18.027], [10.167, 4.343, 15.167], [4.464, 4.394, 23.662], [7.586, 8.064, 16.395], [0.509, 6.023, 20.006], [9.722, 2.002, 21.658], [2.717, 8.498, 23.241], [4.747, 6.072, 19.887], [4.458, 4.545, 13.047], [8.599, 9.336, 14.999], [8.04, 0.897, 20.058], [7.964, 4.395, 23.664], [8.142, 6.06, 19.849], [9.718, 9.972, 21.854], [4.046, 5.845, 16.277], [8.478, 8.407, 12.614], [6.215, 4.719, 21.849], [1.034, 4.914, 18.55], [0.925, 0.849, 19.968], [4.467, 7.2, 23.608], [2.715, 7.249, 21.654], [9.727, 7.251, 21.655], [0.672, 8.714, 19.351], [7.965, 5.834, 22.137], [4.297, 3.396, 19.716], [2.713, 4.722, 21.853], [7.966, 0.584, 22.141], [4.468, 9.642, 23.666], [7.965, 9.644, 23.667], [0.968, 9.648, 23.671], [4.336, 5.034, 18.381], [7.96, 8.856, 19.782], [2.728, 2.314, 16.32], [0.905, 1.816, 16.097], [9.864, 2.726, 16.16], [8.073, 1.899, 13.52], [10.038, 5.948, 17.469], [6.354, 5.845, 14.592], [6.027, 5.698, 12.865], [3.748, 8.042, 14.85], [9.068, 8.676, 17.574], [9.048, 6.598, 15.172], [1.107, 4.889, 9.306], [7.964, 4.888, 14.714], [10.334, 9.068, 15.494], [6.364, 7.234, 19.807], [1.384, 6.255, 15.628], [7.914, 5.831, 12.597], [6.118, 4.043, 18.175], [3.946, 8.837, 17.802], [7.914, 10.166, 18.559], [2.709, 3.571, 14.995]]}, "structure_after_r2SCAN": {"cell_angstrom": [10.5, 10.5, 29.0], "elements": "Si Si Si O O Si O Si O O O O O Si O Si O Si O O O Si O O Si O O O O O Si Si Si O Si Si O Si O O O O Si O Si O O O O O Si Si O O O Si Si O O O Si O O Si O O O O O O O O O O Hf O Hf Hf Hf O O Hf O O O O O O Hf Hf O Hf Hf O O Hf Hf O O Hf Hf Hf O O O Hf O Hf O Hf Hf O O O O O Hf O O Hf O O O O O O O O O O Hf O O O O O Hf O O Hf O O O Hf O Ti O Ti Ti O O Ti O O O O Ti Li Li O O O O Ti O", "tags": "011111111000010101011101111100100011001111100111110000000001000010010111211122221121122112212122121221212111221211121122111121211211222121222221111111111111111111111", "positions_angstrom": [[6.223, 4.49, 6.697], [5.429, 4.69, 9.492], [9.409, 1.658, 10.813], [3.721, 2.078, 12.461], [10.308, 6.536, 12.081], [2.493, 5.194, 9.962], [3.893, 5.152, 9.07], [1.355, 7.105, 11.955], [2.239, 6.625, 10.655], [4.187, 0.811, 6.047], [7.568, 8.087, 6.148], [6.368, 3.982, 8.225], [7.666, 4.291, 5.949], [10.442, 5.986, 15.881], [9.73, 7.758, 7.63], [4.742, 8.718, 13.767], [4.166, 2.169, 8.241], [7.738, 9.488, 13.765], [9.373, 4.705, 7.884], [9.502, 2.035, 12.38], [4.802, 0.812, 10.586], [3.767, 0.583, 11.806], [4.89, 8.663, 6.502], [1.046, 8.695, 11.67], [8.791, 7.071, 12.045], [6.017, 6.07, 10.333], [8.333, 7.145, 10.478], [7.215, 6.826, 17.005], [3.679, 10.112, 8.34], [10.27, 10.38, 7.357], [7.259, 10.304, 9.628], [9.988, 9.17, 8.371], [6.169, 7.696, 6.957], [6.127, 0.39, 8.522], [6.825, 7.553, 10.067], [3.994, 3.539, 11.817], [9.416, 6.224, 5.6], [9.2, 7.764, 6.095], [9.675, 3.097, 10.074], [5.257, 3.634, 10.733], [4.232, 10.017, 12.917], [10.481, 0.468, 10.503], [1.14, 9.82, 10.506], [8.571, 9.499, 9.048], [10.389, 3.931, 8.896], [1.274, 9.475, 16.785], [7.931, 1.082, 10.399], [6.37, 1.716, 18.429], [2.21, 6.642, 13.202], [6.281, 8.946, 14.392], [9.216, 4.729, 6.254], [3.746, 9.859, 6.72], [6.428, 7.874, 8.581], [5.076, 3.48, 6.092], [2.205, 9.547, 6.18], [0.645, 10.102, 6.024], [0.906, 2.618, 6.354], [0.977, 9.071, 8.991], [0.717, 1.18, 5.552], [2.652, 3.986, 11.04], [3.995, 2.358, 6.621], [5.842, 6.102, 6.659], [2.51, 2.918, 6.229], [4.596, 0.791, 9.003], [9.012, 1.877, 15.287], [0.59, 2.769, 7.974], [10.373, 3.712, 5.678], [2.46, 0.147, 10.956], [10.183, 8.895, 5.329], [7.467, 3.722, 13.806], [6.592, 9.11, 10.62], [5.024, 7.501, 12.679], [9.583, 5.386, 22.111], [9.789, 4.017, 18.204], [7.94, 5.375, 18.31], [2.395, 6.755, 18.407], [0.834, 1.251, 22.404], [6.083, 9.159, 23.501], [2.579, 3.913, 23.504], [6.083, 10.633, 22.112], [2.544, 4.02, 18.042], [9.622, 2.796, 19.881], [6.082, 2.661, 21.919], [7.935, 4.052, 19.935], [4.179, 1.809, 16.559], [4.331, 2.616, 23.876], [0.833, 2.621, 23.876], [4.398, 1.43, 20.124], [6.116, 3.096, 19.86], [9.583, 3.915, 23.504], [2.584, 10.636, 22.118], [9.47, 8.254, 19.872], [6.08, 3.911, 23.503], [2.553, 1.284, 18.371], [0.833, 7.869, 23.877], [9.586, 9.164, 23.505], [3.214, 5.821, 14.796], [2.583, 2.663, 21.918], [7.413, 0.49, 13.3], [4.333, 1.249, 22.403], [4.33, 6.498, 22.397], [4.599, 0.639, 18.155], [6.086, 7.909, 21.914], [8.014, 4.249, 16.39], [7.829, 2.616, 23.875], [0.755, 10.773, 18.287], [6.417, 9.955, 17.646], [2.574, 2.73, 19.864], [7.834, 7.866, 23.87], [0.832, 6.502, 22.401], [2.779, 8.105, 16.921], [0.829, 5.063, 23.93], [0.937, 3.992, 20.117], [9.433, 1.388, 18.222], [10.631, 4.368, 15.715], [4.331, 5.057, 23.925], [7.535, 8.694, 16.65], [0.311, 6.655, 20.172], [9.589, 2.665, 21.92], [2.584, 9.162, 23.503], [4.653, 6.678, 20.089], [4.357, 4.678, 12.916], [8.661, 9.395, 15.087], [7.928, 1.572, 20.312], [7.831, 5.059, 23.926], [7.994, 6.785, 19.78], [9.585, 10.636, 22.117], [3.99, 6.29, 16.566], [8.481, 8.547, 12.674], [6.082, 5.383, 22.111], [0.892, 5.497, 18.768], [0.776, 1.48, 20.19], [4.334, 7.864, 23.87], [2.582, 7.913, 21.917], [9.594, 7.915, 21.918], [0.554, 9.373, 19.559], [7.832, 6.498, 22.399], [4.214, 3.971, 19.963], [2.58, 5.385, 22.115], [7.833, 1.248, 22.404], [4.335, 10.306, 23.928], [7.831, 10.308, 23.929], [0.835, 10.311, 23.934], [4.224, 5.569, 18.634], [7.82, 9.544, 20.09], [2.668, 2.781, 16.598], [0.927, 1.995, 16.559], [9.852, 2.957, 16.562], [8.26, 2.085, 13.708], [10.004, 6.364, 17.432], [5.906, 5.857, 14.594], [5.835, 5.894, 12.827], [3.733, 8.269, 14.924], [8.95, 9.267, 17.876], [9.198, 6.359, 14.903], [1.088, 4.937, 9.23], [7.68, 5.189, 14.939], [10.472, 9.575, 15.502], [6.187, 7.861, 20.093], [1.427, 6.62, 15.68], [7.694, 6.052, 12.704], [6.053, 4.666, 18.369], [3.909, 9.295, 17.902], [7.795, 10.809, 18.841], [2.843, 3.962, 15.232]]}, "run_times": ["melt and quench of 2 cells with the learned potential PET-MAD, 64 runs (165 atoms): 2,270 to 5,485 s each on 4 vCPUs (AMD EPYC, Intel Xeon).", "r²SCAN relaxation, 128 runs (165 atoms): 124 to 843 s each on 16 vCPUs (AMD EPYC, Intel Xeon).", "HSE06 single point, 4 runs (165 atoms): 485 to 1,230 s each on 16 vCPUs (AMD EPYC, Intel Xeon)."]}